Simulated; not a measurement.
{"formula": "YFe3", "space_group": "R-3m", "property": "relaxed structure and ground state", "method": {"name": "PBE", "program": "VASP 6.6.1", "in_general": "The crystal is relaxed with density functional theory in VASP, a plane-wave PAW code, using PBE, a GGA functional, with spin. DFT starts from a learned potential's guess (PET-MAD or PET-OMat) where that lies near the starting structure, and from the starting structure too where the guess goes far. A few collinear magnetic orders are tried wherever a moment survives, and the relaxation keeps the starting symmetry unless such an order lowers it. All this is at 0 K, for perfectly ordered crystals, without zero-point energy, spin–orbit coupling, a Hubbard U or long-range dispersion forces. VASP gives the energies, forces and stresses, and our own optimiser moves the atoms and the cell, with the stress corrected for the finite cutoff."}, "structure": {"cell": {"a": 5.087, "c": 24.26}, "sites": [["Y", "3a", 0, 0, 0], ["Y", "6c", 0, 0, 0.1419], ["Fe", "3b", 0, 0, 0.5], ["Fe", "6c", 0, 0, 0.3326], ["Fe", "18h", 0.1663, 0.8337, 0.4145]], "relaxed_in": "PBE", "starting_structure": "a calculated one from the Materials Project", "before_relaxation": {"space_group": "R-3m", "cell": {"a": 5.147, "c": 24.315}, "sites": [["Y", "3a", 0, 0, 0], ["Y", "6c", 0, 0, 0.142], ["Fe", "3b", 0, 0, 0.5], ["Fe", "6c", 0, 0, 0.3326], ["Fe", "18h", 0.166, 0.834, 0.4143]]}}, "values": {"volume_Å3_per_atom": 15.11, "density_g_per_cm3": 7.05, "formation_energy_eV_per_atom": -0.066, "band_gap_eV": 0.0, "magnetic_order": "ferromagnetic", "net_spin_moment_μB_per_formula_unit": 5.38, "largest_atomic_spin_moment_μB": 2.21}, "notes_on_the_results": {"notes": ["Relaxed YFe₃: space group R-3m, 12 atoms in the primitive cell, 15.11 Å³ per atom, 7.05 g/cm³", "Neighbours: Y1 has 18 Fe (6 at 2.94 and 12 at 3.22 Å) and 2 Y at 3.44 Å. Y2 has 12 Fe (6 at 2.94, 3 at 3.00 and 3 at 3.05 Å) and 4 Y (3 at 3.17 and 1 at 3.44 Å). Fe1 has 6 Fe at 2.54 Å and 6 Y at 3.00 Å [icosahedron]. Fe2 has 9 Fe (3 at 2.44, 3 at 2.47 and 3 at 2.94 Å) and 3 Y at 2.94 Å. Fe3 has 7 Fe at 2.44 to 2.55 Å and 5 Y (2 at 2.94, 1 at 3.05 and 2 at 3.22 Å) [icosahedron].", "Formation energy: −0.066 eV per atom, from hcp Y (space group P6_3/mmc) and ferromagnetic bcc Fe (space group Im-3m).", "Magnetism: ferromagnetic, with a net moment of 5.38 μB per formula unit (μ₀M = 1.039 T). The moments within atomic spheres, whose radii are about 0.4 of each atom's shortest bond and so grow with it, are Y1 −0.22, Y2 −0.29, Fe1 1.86, Fe2 2.21, Fe3 1.99 μB. The opposed moments on Y are too small to count in the order's name, and over 0.5 μB they would make it ferrimagnetic.", "This is the lowest state found from 20 collinear starts. On the structure relaxed from parallel spins, rougher runs with fewer k-points give the states these energies in meV per Fe, by the share of pairs that are opposed: parallel, 0; none of Fe2–Fe3 at 2.44 Å, all at 2.47 Å and none of Fe1–Fe3 at 2.54 Å, +50; all of Fe2–Fe3 at 2.44 Å, none at 2.47 Å and none of Fe1–Fe3 at 2.54 Å, +61. With each relaxed and with the full k-points, the best other state lies 44 meV per Fe higher. The list leaves out further states, from +77 up.", "Band gap (PBE): none, so it is a metal. The density of states at the Fermi level, averaged over about 0.1 eV, is 0.98 per eV per atom. Its spin polarisation is 15%, in favour of the majority spin."]}, "run_times": {"this_calculation": ["VASP, PBE single point, 18 runs (12 atoms): from 1.7 min (32 k-points, spin-polarised, light settings) to 93 min (196 k-points, spin-polarised, light settings) on 16 vCPUs, summing to 3.0 h.", "VASP, PBE single point, 5 runs (24 atoms, spin-polarised): from 6.4 min to 92 min (both of those: 98 k-points, light settings) on 32 vCPUs, summing to 2.2 h.", "The learned potential PET-OMat, finite-difference Hessian to precondition DFT's relaxation, 4 runs: from 10 s (24 atoms) to 15 s (12 atoms) on 4 vCPUs, summing to 46 s.", "VASP, PBE relaxation, 3 runs (12 atoms, spin-polarised): from 5.9 min (108 k-points, 3 steps) to 23 min (108 k-points, 5 steps) on 16 vCPUs, summing to 40 min.", "VASP, PBE relaxation (24 atoms, 100 k-points, spin-polarised, 4 steps): 30 min on 32 vCPUs (Intel Xeon).", "VASP, PBE single point with band energies (12 atoms, 256 k-points, bands at 88 k-points, spin-polarised): 18 min on 16 vCPUs (AMD EPYC).", "Together these used 150 vCPU-hours."]}}